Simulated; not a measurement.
{"formula": "Nb6RhZn", "space_group": "I4/mmm", "property": "Bader charges", "method": {"name": "r²SCAN, with Bader's analysis of the density", "program": "our DFT code", "known_error": "In our tests on over 100 crystals, our DFT code's and VASP's mean charges of an element differed by 0.01 e in the median, and by about 0.3 e at most, in perchlorates, where our DFT code's match a calculation with all the electrons."}, "notes": ["Sites are numbered by element in the order of the structure's list, and are given only where an element's atoms differ by 0.05 e or more.", "A Bader charge is not an oxidation state: in a salt it's usually smaller, and in an alloy it also counts how the atoms share the space.", "Our own script averages the atoms' charges, and gives any maximum of the density on a bond between two like atoms of a non-metal or metalloid to those atoms.", "Electrons between the atoms, as in an electride, count as an atom's unless the density has a maximum there."], "values": {"mean_charges_e": {"Nb": 0.33, "Rh": -1.5, "Zn": -0.5}, "charges_of_unlike_sites_e": {"Nb1": 0.04, "Nb2": 0.48}, "mean_basin_volumes_Å3": {"Nb": 16.6, "Rh": 21.2, "Zn": 15.5}}, "structure": {"cell": {"a": 4.688, "c": 12.403}, "sites": [["Nb", "4e", 0, 0, 0.2536], ["Nb", "8g", 0, 0.5, 0.1253], ["Rh", "2a", 0, 0, 0], ["Zn", "2b", 0, 0, 0.5]], "relaxed_in": "r²SCAN", "starting_structure": "a calculated one from the Alexandria database"}, "ground_state": {"method": "r²SCAN", "program": "our DFT code", "energy_above_hull_meV_per_atom": 97, "magnetic_order": "none"}, "run_times": {"this_property": ["Our DFT code, r²SCAN single point with Bader charges (8 atoms, 800 k-points): 57 s on 4 vCPUs (Intel Xeon)."]}}